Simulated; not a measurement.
{"formula": "ZrNi4", "space_group": "Imma", "property": "relaxed structure and formation energy", "method": {"name": "r²SCAN", "program": "dft", "known_error": "On alloys and other crystals with few anions or none in our tests, it missed measured formation enthalpies by 0.05 eV per atom and volumes by 1.5% on average. Its competing phases and elements may have used any of our builds. Put on one zero, their energies agreed within 0.13 meV per atom in nine of ten, but about one magnetic run in fifty ended in another state."}, "notes": ["A learned potential took the relaxation's first steps, and DFT finished it. No distortion of lower symmetry was looked for, except any that an order of spins or orbitals brings, so the crystal may be unstable against one.", "The hull is built from a list of measured and predicted phases of these elements, in the same method. Most of those were relaxed by a learned potential and then loosely by DFT, which in a few left the potential's cell as it was.", "In our tests the cohesive energies of 22 transition metals missed by 0.4 eV per atom on average, and a compound carries its elements' errors in proportion.", "The states at the Fermi level are averaged over about 0.1 eV.", "A label such as Ni1 counts that element's sites, in the structure's order.", "The formation energy is relative to ω-Zr (lower in r²SCAN than its usual form) and ferromagnetic fcc Ni."], "caution": "Some of these results are doubtful; see the notes after them.", "structure": {"cell": {"a": 3.871, "b": 5.262, "c": 12.223}, "sites": [["Zr", "4e", 0, 0.25, 0.3878], ["Ni", "4a", 0, 0, 0], ["Ni", "4e", 0, 0.25, 0.6087], ["Ni", "8h", 0, 0.0285, 0.8032]], "relaxed_in": "r²SCAN", "before_relaxation": {"source": "a guess, made by putting other elements into a known structure and scaling its cell", "space_group": "Imma", "cell": {"a": 3.844, "b": 5.173, "c": 12.549}, "sites": [["Zr", "4e", 0, 0.25, 0.3896], ["Ni", "4a", 0, 0, 0], ["Ni", "4e", 0, 0.25, 0.6049], ["Ni", "8h", 0, 0.0154, 0.8056]]}}, "values": {"formation_energy_eV_per_atom": -0.295, "energy_above_hull_meV_per_atom": 68, "cohesive_energy_eV_per_atom": 5.16, "band_gap_eV": 0.0, "states_at_fermi_level_per_eV_per_atom": 0.5, "unenhanced_sommerfeld_coefficient_mJ_per_K2_per_mol_of_atoms": 1.18, "density_g_per_cm3": 8.7, "volume_Å3_per_atom": 12.45, "magnetic_order": "ferromagnetic", "kind_of_order_is_decided_in_this_method": false, "net_moment_μB_per_formula_unit": 0.11, "dimensions_of_bonding": 3, "is_polar": false, "nearest_neighbours_Å": {"Ni–Ni": 2.33, "Zr–Ni": 2.63}, "neighbours": {"Zr": "13 Ni at 2.63 to 2.76 Å", "Ni1": "8 Ni (2 at 2.41, 2 at 2.63 and 4 at 2.69 Å) and 4 Zr at 2.71 Å [cuboctahedron]", "Ni2": "10 Ni (4 at 2.50, 2 at 2.65 and 4 at 2.69 Å) and 3 Zr (2 at 2.63 and 1 at 2.70 Å)", "Ni3": "8 Ni at 2.33 to 2.93 Å and 3 Zr (2 at 2.64 and 1 at 2.76 Å)"}, "shortest_distances_of_other_pairs_Å": {"Zr–Zr": 3.8}, "lowest_mixture_of_other_formulas": [{"formula": "Zr2Ni7", "space_group": "C2/m", "share_of_atoms": 0.6, "formation_energy_eV_per_atom": -0.402, "structure_is_from": "the Materials Project"}, {"formula": "ZrNi5", "space_group": "F-43m", "share_of_atoms": 0.4, "formation_energy_eV_per_atom": -0.302, "structure_is_from": "the Materials Project"}], "energy_above_that_mixture_meV_per_atom": 68}, "measured": ["Measured on Ni4Zr (phase not stated): density 8.4 g/cm³."], "notes_on_the_results": {"notes": ["Another structure of this formula, one built by analogy with a form of ErNi₄, in space group C2/m, lies 66 meV per atom below the crystal. That structure has a formation energy of −0.360 eV per atom and 12.5 Å³ per atom, and is listed with 15 atoms in its primitive cell. On its own mesh of k-points, that structure's gap is zero in r²SCAN.", "The magnetic order is undecided, since the lowest states are too close to rank with confidence. DFT often gives a metal weak moments that the real one lacks, so this one's may not be real."]}, "run_times": {"relaxation_and_ground_state": ["The learned potential PET-OMat, first guess at the structure, which DFT may not use (10 atoms): 10 s on 4 vCPUs (Intel Xeon).", "r²SCAN single point, 8 runs (10 atoms): from 11 s (243 k-points, light settings) to 43 s (243 k-points, spin-polarised, light settings) on 4 vCPUs (Intel Xeon), summing to 3.5 min.", "r²SCAN single point, 5 runs (spin-polarised): from 11 s (10 atoms, 480 k-points, light settings) to 42 s (20 atoms, 240 k-points, light settings) on 16 vCPUs (Intel Xeon), summing to 2.0 min.", "r²SCAN relaxation, 2 runs (10 atoms): 19 s (800 k-points, 4 steps) and 35 s (320 k-points, spin-polarised, 6 steps) on 16 vCPUs (Intel Xeon).", "r²SCAN single point with band energies (10 atoms, 800 k-points, bands at 327 k-points, spin-polarised): 34 s on 16 vCPUs (Intel Xeon).", "Together these used 70 vCPU-minutes."]}}